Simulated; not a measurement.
{"formula": "K2TeO4", "space_group": "Fddd", "property": "effective masses", "method": {"name": "r²SCAN without spin–orbit coupling or phonons, as the bare bands' conductivity masses, averaged over each edge's carriers at 300 K", "program": "The DFT code and BoltzTraP2 26.3.1", "known_error": "We have no test on bands as narrow as its holes', whose masses depend strongly on the functional, and whose real carriers often hop as small polarons, while in our tests the electrons' masses of 12 semiconductors were 8% off HSE06's."}, "notes": ["A carrier's mass is the harmonic mean over directions.", "The distance to the next band is the least at one k-point, among the states within 0.1 eV of the edge.", "Coordinates of k are in the reciprocal axes of the conventional cell.", "The remaining notes are on the crystal's structure and ground state.", "The gap in r²SCAN is typically 20 to 30% too narrow, by our tests."], "caution": "The crystal's structure or ground state is in some doubt; see the notes after the results.", "values": {"electron_mass_mₑ": 0.67, "electron_masses_by_direction_mₑ": {"along b": 0.65, "along a": 0.66, "along c": 0.69}, "electron_density_of_states_mass_mₑ": 0.65, "effective_density_of_conduction_states_at_300_K_per_cm3": 1.3e+19, "conduction_bottom_at": "Γ", "distance_to_the_next_conduction_band_eV": 1.17, "hole_mass_mₑ": 9.2, "hole_masses_by_direction_mₑ": {"along c": 6.6, "along b": 8.9, "along a": 16}, "hole_density_of_states_mass_mₑ": 13, "effective_density_of_valence_states_at_300_K_per_cm3": 1.1e+21, "valence_top_at": "near k = (0, 0.53, 0)", "distance_to_the_next_valence_band_eV": 0.0}, "structure": {"origin_choice": 2, "cell": {"a": 6.933, "b": 11.313, "c": 14.29}, "sites": [["K", "16f", 0.125, 0.4452, 0.125], ["Te", "8a", 0.125, 0.125, 0.125], ["O", "32h", 0.0259, 0.2775, 0.4454]], "relaxed_in": "r²SCAN", "starting_structure": "a calculated one from the Alexandria database"}, "ground_state": {"method": "r²SCAN", "program": "dft", "energy_above_hull_meV_per_atom": 35, "magnetic_order": "none"}, "notes_on_the_results": {"notes": ["The remaining notes are on the crystal's structure and ground state.", "The crystal lies 35 meV per atom above another structure of this formula, one from our own calculations in space group C2/c."]}, "run_times": {"this_property": ["r²SCAN single point with band energies, 2 runs (14 atoms, 32 k-points): 7 s (bands at 1 k-point) and 16 s (bands at 42 k-points) on 4 vCPUs (AMD EPYC).", "r²SCAN single point with band energies, 4 runs (14 atoms, 32 k-points): from 9 s (bands at 136 k-points) to 18 s (bands at 320 k-points) on 16 vCPUs (AMD EPYC), summing to 51 s.", "BoltzTraP2, band interpolation and Boltzmann transport (14 atoms, 7 bands, 379 irreducible k-points): 5 s on 4 vCPUs (AMD EPYC).", "Together these used 15 vCPU-minutes."]}}